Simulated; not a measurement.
{"formula": "In3Si23", "space_group": "Pm-3n", "property": "orbital make-up of the electronic states", "method": {"name": "r²SCAN, with Löwdin's projections of the states", "program": "our DFT code", "known_error": "In our tests on 61 crystals, our DFT code and VASP agreed within 0.05 eV on a centre and 1 point on a share nine times in ten, but another choice of orbitals often changes a share by 10 to 60% of itself, and typically moves a centre by 0.1 eV, or by 0.3 for an early metal's d and 0.7 for a metal's p."}, "notes": ["Our DFT code projects the states on free atoms' orbitals, made orthogonal by Löwdin's method, and our own script averages over energy, so counts and shares are approximate.", "A shell's centre is the mean energy of the middle 80% of its filled states, over all its element's atoms, and its marks are the means around their 10% and 90% points. Its count includes its share of the bonds, so a formally empty shell has one too.", "Energies are from the Fermi level, and states are counted down to −17 eV. A shell may have gaps between its marks, so its centre is a mean and needn't be a level. Weight in a distant band can pull a mark far out, and the centre too.", "Densities of states are of both spins, and are converged to about 5%, except beside narrow peaks and in dips. Those at the Fermi level are averaged over about 0.1 eV, so beside a steep edge they take in its tail.", "The rest of the states lies in shells that aren't named, such as most elements' outer s, or in no orbital, as between the atoms.", "These states are calculated without spin–orbit coupling, which would split In 5p."], "values": {"filled_shells": {"In 5s": {"electrons_per_atom": 1.8, "centre_eV": -4.44, "lower_mark_eV": -6.9, "upper_mark_eV": -2.2}, "In 5p": {"electrons_per_atom": 1.1, "centre_eV": -4.33, "lower_mark_eV": -11.8, "upper_mark_eV": -0.2}, "Si 3p": {"electrons_per_atom": 2.8, "centre_eV": -4.36, "lower_mark_eV": -9.3, "upper_mark_eV": -1.9}}, "states_at_the_fermi_level_per_eV_per_atom": 0.21, "mean_states_per_eV_per_atom_in_ranges_from_the_fermi_level": {"−1.5 to 0 eV": 0.085, "−0.3 to 0 eV": 0.15, "0 to 0.3 eV": 0.33, "0 to 1.5 eV": 0.4}, "shares_at_the_fermi_level_percent": {"Si 3p": 50, "In 5p": 34, "In 5s": 1, "the rest": 15}, "states_at_the_fermi_level_per_eV_per_atom_of_its_element": {"In 5s": 0.019, "In 5p": 0.62, "Si 3p": 0.12}}, "structure": {"cell": {"a": 10.189}, "sites": [["In", "6c", 0.25, 0, 0.5], ["Si", "6d", 0.25, 0.5, 0], ["Si", "16i", 0.1842, 0.1842, 0.1842], ["Si", "24k", 0, 0.1173, 0.3074]], "relaxed_in": "r²SCAN", "starting_structure": "a calculated one from the Alexandria database"}, "ground_state": {"method": "r²SCAN", "program": "our DFT code", "energy_above_hull_meV_per_atom": 126, "magnetic_order": "none"}, "notes_on_the_results": {"notes": ["Within 1.5 eV of the Fermi level the density of states, per eV and atom and averaged over about 0.1 eV, is highest (0.52) at +0.65 eV. Unaveraged, it is under 0.002, as in a gap or a very light band, from about −1.39 to −1.14 eV."]}, "run_times": {"this_property": ["Our DFT code, r²SCAN single point with density of states (52 atoms, 4×4×4 k-mesh, 7×7×7 k-mesh for the density of states): 67 s on 16 vCPUs (AMD EPYC)."]}}